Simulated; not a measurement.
{"formula": "Mg5Pd2Au", "space_group": "Pbam", "property": "electric field gradients and quadrupole couplings", "method": {"name": "r²SCAN", "program": "our DFT code", "known_error": "These runs use's own PAW data, which differ from the ground state's."}, "notes": ["The gradients are for atoms at rest. Vzz is the tensor's principal value of largest size. A coupling is the size of eQVzz/h, for the isotope's tabulated quadrupole moment Q (Stone, IAEA, INDC(NDS)-0833, 2021). A site's number counts its element's sites in the structure's order.", "Spin–orbit coupling is left out, which can move the gradients at and beside Au. In our tests it moved some heavy elements' by next to nothing, and Bi's in Bi₂Se₃ by over half."], "caution": "Some of these results are doubtful; see the notes after them.", "values": {"sites": {"Mg1": {"Vzz_1e21_V_per_m2": 0.72, "asymmetry": 0.05, "isotope": "25Mg", "quadrupole_coupling_size_MHz": 3.45, "highest_NQR_line_MHz": 1.03}, "Mg2": {"Vzz_1e21_V_per_m2": 0.68, "asymmetry": 0.39, "isotope": "25Mg", "quadrupole_coupling_size_MHz": 3.27, "highest_NQR_line_MHz": 0.953}, "Mg3": {"Vzz_1e21_V_per_m2": -0.32, "asymmetry": 0.24, "isotope": "25Mg", "quadrupole_coupling_size_MHz": 1.56, "highest_NQR_line_MHz": 0.463}, "Pd": {"Vzz_1e21_V_per_m2": -0.98, "asymmetry": 0.12, "isotope": "105Pd", "quadrupole_coupling_size_MHz": 15.7, "highest_NQR_line_MHz": 4.7}, "Au": {"Vzz_1e21_V_per_m2": -2.17, "asymmetry": 0.32, "Vzz_axis": "at 56° to its shortest bond (to Mg)", "isotope": "197Au", "quadrupole_coupling_size_MHz": 28.7, "highest_NQR_line_MHz": 14.6}}}, "structure": {"cell": {"a": 5.676, "b": 11.09, "c": 4.446}, "sites": [["Mg", "2a", 0, 0, 0], ["Mg", "4g", 0.1147, 0.265, 0], ["Mg", "4h", 0.1771, 0.6091, 0.5], ["Pd", "4h", 0.1547, 0.859, 0.5], ["Au", "2c", 0, 0.5, 0]], "relaxed_in": "r²SCAN", "starting_structure": "a calculated one from the Alexandria database"}, "ground_state": {"method": "r²SCAN", "program": "our DFT code", "energy_above_hull_meV_per_atom": 43, "magnetic_order": "none"}, "notes_on_the_results": {"notes": ["At Au, a coarser mesh of k-points changes the gradient by 15%.", "By Löwdin's projections in our DFT code, Au's d orbitals hold 9.83 electrons, and dxy + dx²−y² − (dxz + dyz)/2 − dz² is 0.00, with z along the axis of Vzz. These counts move charge from anions to cations, so they compare only between sites with like neighbours, and to about 0.03 electron. A positive imbalance makes Vzz more positive, but uneven p orbitals, which aren't counted, often outweigh it.", "The gradient at Pd is what is left of large parts that cancel. In our repeats of gradients over 0.3 × 10²¹ V/m² that passed our other checks, our DFT code's and VASP's sizes differed by over a quarter at 3 of 36 sites of Pd.", "The gradient at Au is less sure than the known error says. Those of linear gold(I) were 11 to 38% too small, and those of square-planar gold(III) up to 1.9 mm/s off, most of all where the measured one is near zero.", "At Mg1, Mg2, Mg3 and Pd, a coarser mesh of k-points may change the gradient by up to a quarter, or by 0.04 × 10²¹ V/m² where it is small."]}, "run_times": {"this_property": ["Our DFT code, r²SCAN single point with electric field gradients (16 atoms, 640 k-points): 2.1 min on 4 vCPUs (Intel Xeon).", "Our DFT code, r²SCAN single point with electric field gradients on a coarser k-mesh as a check (16 atoms, 336 k-points): 55 s on 4 vCPUs (Intel Xeon).", "Our DFT code, r²SCAN single point (16 atoms, 336 k-points): 20 s on 16 vCPUs (AMD EPYC).", "Together these used 17 vCPU-minutes."]}}